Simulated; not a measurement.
{"formula": "PbBiO2Cl", "space_group": "Cmcm", "property": "quasiparticle band gap", "method": {"name": "G₀W₀ from r²SCAN, without phonons or spin–orbit coupling, but for the values that name the coupling", "program": "dft", "known_error": "In our tests on nine simple compounds of Tl, Pb or Bi, G₀W₀ from r²SCAN was 0.3 eV too wide on average with spin–orbit coupling."}, "notes": ["For the gap with spin–orbit coupling, each band edge is moved as the coupling moves it in r²SCAN.", "Excitons absorb light below this gap: by some tens of meV in a covalent semiconductor, by up to several tenths of an eV in an oxide, and by 1 to 4 eV where molecular ions or separate groups, such as NO₂⁻ or VO₄³⁻, hold them.", "The DFT code gives the quasiparticle levels, and our own scripts extrapolate them in plane waves and k-points and interpolate them onto a denser mesh of k-points.", "Coordinates of k are in the reciprocal axes of the conventional cell."], "values": {"band_gap_eV": 3.49, "gap_type": "indirect, but nearly direct", "valence_top_at": "near k = (0.12, 0, 0.12)", "conduction_bottom_at": "Γ", "least_direct_gap_eV": 3.51, "least_direct_gap_at": "Γ", "numerical_error_eV": 0.12, "quasiparticle_weight_at_valence_top": 0.77, "quasiparticle_weight_at_conduction_bottom": 0.83, "gap_between_the_same_states_in_r²SCAN_eV": 2.57, "gap_between_the_same_states_with_bare_exchange_eV": 9.1, "band_gap_with_spin_orbit_eV": 3.3, "least_direct_gap_with_spin_orbit_eV": 3.34}, "measured": ["Measured: optical gap 2.45 eV (at an unstated temperature, by diffuse reflectance, on a powder)."], "structure": {"cell": {"a": 5.649, "b": 12.501, "c": 5.592}, "sites": [["Pb", "4c", 0, 0.1064, 0.25], ["Bi", "4c", 0, 0.4118, 0.25], ["O", "8e", 0.2634, 0, 0], ["Cl", "4c", 0, 0.7549, 0.25]], "relaxed_in": "r²SCAN", "starting_structure": "a measured one from the Crystallography Open Database"}, "ground_state": {"method": "r²SCAN", "program": "dft", "energy_above_hull_meV_per_atom": 0, "band_gap_eV": 2.57, "band_gap_with_spin_orbit_eV": 2.38, "magnetic_order": "none"}, "notes_on_the_results": {"notes": ["At their nearest, the two edges' k-points lie 0.20 Å⁻¹ apart.", "In r²SCAN the valence-band top lies elsewhere, at a point near k = (0.58, 0, 0.42). G₀W₀ puts the band there 0.14 eV below its own top.", "On 48 k-points, with the screening and the empty bands cut off at 100 eV, G₀W₀'s gap is an unconverged 3.07 eV. Extrapolating the mesh, from 27 and 48 points, changes that by −0.01 eV. Extrapolating the basis, by runs with harder PAW files and cutoffs of up to 260 eV on a coarser mesh, and by a remainder that is fitted to higher cutoffs in small cells, changes it by +0.43 eV. An edge lies between the mesh's points, where the correction is interpolated. The numerical error is about ±0.12 eV, mostly from interpolating between the mesh's k-points."]}, "run_times": {"this_property": ["G₀W₀@r²SCAN quasiparticle energies with their ground state, 4 runs (10 atoms): from 7 s (4 k-points, 496 bands, 100 eV screening cutoff) to 23 s (4 k-points, 1,014 bands, 165 eV screening cutoff) on 4 vCPUs, summing to 60 s.", "G₀W₀@r²SCAN quasiparticle energies with their ground state, 2 runs (10 atoms): 16 s (48 k-points, 496 bands, 100 eV screening cutoff) and 27 s (4 k-points, 1,944 bands, 260 eV screening cutoff) on 16 vCPUs.", "r²SCAN single point with band energies, 2 runs (10 atoms, 48 k-points): 5 s (bands at 2 k-points) and 6 s (bands at 14 k-points) on 4 vCPUs (AMD EPYC).", "r²SCAN+SOC single point with band energies (10 atoms, 48 k-points, with a search for the band edges over many further k-points): 24 s on 16 vCPUs (AMD EPYC).", "Together these used 23 vCPU-minutes."]}}